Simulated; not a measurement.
{"formula": "CrSnF4", "space_group": "C2/c", "property": "Bader charges", "method": {"name": "r²SCAN+U (U = 1 eV on Cr), with Bader's analysis of the density", "program": "our DFT code", "known_error": "In our tests on over 100 crystals, our DFT code's and VASP's mean charges of an element differed by 0.01 e in the median, and by about 0.3 e at most, in perchlorates, where our DFT code's match a calculation with all the electrons."}, "notes": ["A Bader charge is not an oxidation state: in a salt it's usually smaller, and in an alloy it also counts how the atoms share the space.", "Our own script averages the atoms' charges, and gives any maximum of the density on a bond between two like atoms of a non-metal or metalloid to those atoms.", "The values leave out spin–orbit coupling.", "The remaining notes are on the crystal's structure and ground state.", "In our tests on five chlorides and bromides, the gap in r²SCAN with a U was up to 1.5 eV too narrow. We have tested no fluoride, whose gap may be several eV too narrow.", "r²SCAN+U can choose the wrong magnetic order, or give one to a crystal that really has none."], "values": {"mean_charges_e": {"Cr": 1.61, "Sn": 1.59, "F": -0.8}, "mean_basin_volumes_Å3": {"Cr": 10.9, "Sn": 21.3, "F": 13.6}}, "structure": {"cell": {"a": 14.036, "b": 4.958, "c": 5.358, "beta": 111.41}, "sites": [["Cr", "4c", 0.25, 0.25, 0], ["Sn", "4e", 0, 0.2471, 0.25], ["F", "8f", 0.0855, 0.072, 0.9926], ["F", "8f", 0.1969, 0.4381, 0.6484]], "relaxed_in": "r²SCAN+U (U = 1 eV on Cr)", "starting_structure": "a calculated one from the Alexandria database"}, "ground_state": {"method": "r²SCAN+U", "program": "our DFT code", "energy_above_hull_meV_per_atom": 81, "magnetic_order": "antiferromagnetic"}, "notes_on_the_results": {"notes": ["The remaining notes are on the crystal's structure and ground state.", "The crystal's relaxation began in space group P-1 with 12 atoms in the primitive cell, and ended within 0.03 Å of the higher symmetry of space group C2/c."]}, "run_times": {"this_property": ["Our DFT code, r²SCAN+U single point with Bader charges (24 atoms, 120 k-points, spin-polarised): 47 s on 16 vCPUs (AMD EPYC)."]}}